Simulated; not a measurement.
{"formula": "AgC5O3NH4S", "space_group": "C2", "property": "Bader charges", "method": {"name": "r²SCAN+rVV10, with Bader's analysis of the density", "program": "our DFT code", "known_error": "In our tests on over 100 crystals, our DFT code's and VASP's mean charges of an element differed by 0.01 e in the median, and by about 0.3 e at most, in perchlorates, where our DFT code's match a calculation with all the electrons."}, "notes": ["Sites are numbered by element in the order of the structure's list, and are given only where an element's atoms differ by 0.05 e or more.", "A Bader charge is not an oxidation state: in a salt it's usually smaller, and in an alloy it also counts how the atoms share the space.", "Our own script averages the atoms' charges, and gives any maximum of the density on a bond between two like atoms of a non-metal or metalloid to those atoms.", "The remaining notes are on the crystal's structure and ground state.", "r²SCAN+rVV10 puts Cu's and Ag's filled d levels too high, so such a compound's gap is typically 0.6 to 1.1 eV too narrow, and can close."], "structure": {"cell": {"a": 14.829, "b": 5.332, "c": 7.956, "beta": 95.23}, "sites": [["Ag", "2a", 0, 0, 0], ["Ag", "2b", 0, 0.1071, 0.5], ["C", "4c", 0.1434, 0.2584, 0.2575], ["C", "4c", 0.165, 0.8707, 0.3848], ["C", "4c", 0.2174, 0.5429, 0.7646], ["C", "4c", 0.2278, 0.2491, 0.1952], ["C", "4c", 0.2498, 0.3485, 0.6707], ["O", "4c", 0.0474, 0.6415, 0.6889], ["O", "4c", 0.0889, 0.2583, 0.8448], ["O", "4c", 0.1078, 0.6678, 0.9853], ["N", "4c", 0.1132, 0.075, 0.3532], ["H", "4c", 0.0988, 0.4172, 0.2314], ["H", "4c", 0.1358, 0.7252, 0.4582], ["H", "4c", 0.2092, 0.1828, 0.6425], ["H", "4c", 0.2499, 0.9005, 0.8817], ["S", "4c", 0.105, 0.528, 0.8264]], "relaxed_in": "r²SCAN+rVV10", "starting_structure": "a measured one from the Crystallography Open Database"}, "values": {"mean_charges_e": {"Ag": 0.72, "C": 0.17, "O": -1.39, "N": -1.3, "H": 0.12, "S": 3.43}, "charges_of_unlike_sites_e": {"Ag1": 0.77, "Ag2": 0.66, "C1": 0.52, "C2": 0.52, "C3": -0.19, "C4": 0.0, "C5": 0.0}, "mean_basin_volumes_Å3": {"Ag": 20.9, "C": 9.8, "O": 16.1, "N": 12.2, "H": 5.2, "S": 5.0}}, "ground_state": {"method": "r²SCAN+rVV10", "program": "our DFT code", "energy_above_hull_meV_per_atom": 286, "magnetic_order": "none"}, "run_times": {"this_property": ["Our DFT code, r²SCAN+rVV10 single point with Bader charges (30 atoms, 144 k-points): 22 s on 16 vCPUs (AMD EPYC)."]}}